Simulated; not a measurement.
{"formula": "AgSbF6", "space_group": "P4_2/mcm", "property": "band gap", "method": {"name": "HSE06, without phonons or spin–orbit coupling, but for the values that name the coupling", "program": "dft", "known_error": "In our tests on 80 compounds of Cu or Ag, HSE06 missed the measured gap by 0.35 eV on average, and was usually too narrow."}, "notes": ["The change that spin–orbit coupling makes to the gap is from HSE06 made self-consistent with it."], "values": {"band_gap_eV": 3.7, "gap_type": "indirect", "valence_top_at": "X", "conduction_bottom_at": "Γ", "least_direct_gap_eV": 3.91, "least_direct_gap_at": "Γ", "band_gap_with_spin_orbit_eV": 3.6, "least_direct_gap_with_spin_orbit_eV": 3.72}, "structure": {"cell": {"a": 4.993, "c": 9.352}, "sites": [["Ag", "2b", 0, 0, 0.25], ["Sb", "2c", 0.5, 0.5, 0], ["F", "4i", 0.2308, 0.2308, 0], ["F", "8o", 0.3083, 0.3083, 0.3579]], "relaxed_in": "r²SCAN", "starting_structure": "a calculated one from the Open Quantum Materials Database"}, "ground_state": {"method": "r²SCAN", "program": "dft", "energy_above_hull_meV_per_atom": 0, "band_gap_eV": 2.25, "band_gap_with_spin_orbit_eV": 2.15, "magnetic_order": "none"}, "run_times": {"this_property": ["HSE06 single point with band energies, 2 runs (16 atoms): 12 s (18 k-points, bands at 1 k-point) and 17 s (75 k-points, bands at 5 k-points) on 16 vCPUs (AMD EPYC).", "HSE06+SOC single point with band energies (16 atoms, 18 k-points, bands at 1 k-point): 29 s on 16 vCPUs (AMD EPYC).", "Together these used 15 vCPU-minutes."]}}